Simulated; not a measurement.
{"formula": "KNaCdO2", "space_group": "C2/m", "property": "orbital make-up of the electronic states", "method": {"name": "r²SCAN, with Löwdin's projections of the states", "program": "our DFT code", "known_error": "In our tests on 61 crystals, our DFT code and VASP agreed within 0.05 eV on a centre and 1 point on a share nine times in ten, but another choice of orbitals often changes a share by 10 to 60% of itself, and typically moves a centre by 0.1 eV, or by 0.3 for an early metal's d and 0.7 for a metal's p."}, "notes": ["Our DFT code projects the states on free atoms' orbitals, made orthogonal by Löwdin's method, and our own script averages over energy, so counts and shares are approximate.", "A shell's centre is the mean energy of the middle 80% of its filled states, over all its element's atoms, and its marks are the means around their 10% and 90% points. Its count includes its share of the bonds, so a formally empty shell has one too.", "What a shell has below the lowest energy that is counted, as in the 2s bands of N, O and F, is left out, so its count can be short.", "In our tests against measurement (in arXiv:1505.05245 and arXiv:2007.11150), r²SCAN put the d states of Zn and Cd 1.6 to 3.2 eV too high.", "Energies are from the valence-band top, and states are counted down to −12 eV, or −17 for K 3p and Cd 4d. A shell may have gaps between its marks, so its centre is a mean and needn't be a level. Weight in a distant band can pull a mark far out, and the centre too.", "The shares of the highest filled and the lowest empty state are means over any states that are degenerate with them. Those within 0.3 eV can differ, since a flatter band nearby can outweigh that state.", "The remaining notes are on the crystal's structure and ground state.", "The gap of an oxide of Zn, Cd, In or tetravalent Sn in r²SCAN is often half the real one."], "caution": "Some of these results are doubtful; see the notes after them.", "structure": {"cell": {"a": 12.915, "b": 3.586, "c": 8.096, "beta": 107.57}, "sites": [["K", "4i", 0.1932, 0, 0.1454], ["Na", "4i", 0.1695, 0, 0.5354], ["Cd", "4i", 0.4727, 0, 0.2643], ["O", "4i", 0.1269, 0, 0.7953], ["O", "4i", 0.3593, 0, 0.6429]], "relaxed_in": "r²SCAN", "starting_structure": "a calculated one from the Alexandria database"}, "values": {"filled_shells": {"K 3p": {"electrons_per_atom": 6.0, "centre_eV": -12.69, "lower_mark_eV": -12.9, "upper_mark_eV": -12.5}, "Cd 4d": {"electrons_per_atom": 9.9, "centre_eV": -7.16, "lower_mark_eV": -7.4, "upper_mark_eV": -6.4}, "O 2p": {"electrons_per_atom": 5.3, "centre_eV": -1.27, "lower_mark_eV": -3.2, "upper_mark_eV": -0.4}}, "shares_within_0.3_eV_of_the_valence_band_top_percent": {"O 2p": 92, "Cd 4d": 5, "the rest": 3}, "shares_within_0.3_eV_of_the_conduction_band_bottom_percent": {"O 2p": 22, "Cd 4d": 2, "the rest": 76}, "shares_of_the_highest_filled_state_percent": {"O 2p": 93, "Cd 4d": 6, "the rest": 2}, "shares_of_the_lowest_empty_state_percent": {"O 2p": 17, "Cd 4d": 2, "the rest": 81}}, "ground_state": {"method": "r²SCAN", "program": "our DFT code", "energy_above_hull_meV_per_atom": 22, "magnetic_order": "none"}, "notes_on_the_results": {"notes": ["The highest energy at which K 3p holds most of the states is −12.42 eV, and the next band begins 4.95 eV above that.", "The rest of the states lies in shells that aren't named, such as most elements' outer s, or in no orbital, as between the atoms. At the conduction-band bottom it is so large that the named shells are a poor description. Most metals' empty p shells aren't projected on, so their neighbours' counts and shares take in part of that weight.", "The remaining notes are on the crystal's structure and ground state.", "Another structure of this formula, one from our own calculations in space group C2/c, lies 21 meV per atom below the crystal."]}, "run_times": {"this_property": ["Our DFT code, r²SCAN single point with density of states (10 atoms, 196 k-points, 1,792-point k-mesh for the density of states): 16 s on 16 vCPUs (AMD EPYC)."]}}